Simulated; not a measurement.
{"formula": "C7H6AgF3N2O2", "space_group": "P-1", "property": "effective masses", "method": {"name": "r²SCAN+rVV10 without spin–orbit coupling or phonons, as the bare bands' conductivity masses, averaged over each edge's carriers at 300 K", "program": "The DFT code and BoltzTraP2 26.3.1"}, "notes": ["A carrier's mass is the harmonic mean over directions.", "The distance to the next band is the least at one k-point, among the states within 0.1 eV of the edge.", "Coordinates of k are in the reciprocal axes of the conventional cell.", "The remaining notes are on the crystal's structure and ground state.", "r²SCAN+rVV10 puts Cu's and Ag's filled d levels too high, so such a compound's gap is typically 0.6 to 1.1 eV too narrow, and can close."], "caution": "Some of these results are doubtful; see the notes after them.", "structure": {"cell": {"a": 6.564, "b": 7.67, "c": 8.487, "alpha": 92.15, "beta": 91.76, "gamma": 91.57}, "sites": [["Ag", "2i", 0.2138, 0.46, 0.4789], ["C", "2i", 0.0181, 0.7228, 0.2488], ["C", "2i", 0.0382, 0.2001, 0.8915], ["C", "2i", 0.0598, 0.7517, 0.9723], ["C", "2i", 0.2133, 0.6304, -0.0204], ["C", "2i", 0.2585, 0.5592, 0.1234], ["C", "2i", 0.4027, 0.8096, 0.6475], ["C", "2i", 0.4314, 0.0682, 0.2686], ["O", "2i", 0.2347, 0.8756, 0.6223], ["O", "2i", 0.4566, 0.6561, 0.6218], ["N", "2i", 0.0746, 0.2342, 0.609], ["N", "2i", 0.1616, 0.6023, 0.2553], ["H", "2i", 0.0352, 0.7965, 0.478], ["H", "2i", 0.0174, 0.8072, 0.8609], ["H", "2i", 0.1566, 0.1047, 0.8915], ["H", "2i", 0.1663, 0.1296, 0.6197], ["H", "2i", 0.2909, 0.5876, 0.875], ["H", "2i", 0.3729, 0.461, 0.1359], ["F", "2i", 0.2465, 0.0865, 0.3306], ["F", "2i", 0.4125, 0.1066, 0.1154], ["F", "2i", 0.4769, 0.8992, 0.2749]], "relaxed_in": "r²SCAN+rVV10", "starting_structure": "a measured one from the Crystallography Open Database"}, "values": {"electron_mass_mₑ": 4.9, "electron_masses_by_direction_mₑ": {"at 14° from [01−1]": 2.4, "at 8° from [011]": 8.2, "normal to the bc plane": 13}, "electron_density_of_states_mass_mₑ": 5.7, "effective_density_of_conduction_states_at_300_K_per_cm3": 3.4e+20, "conduction_bottom_at": "zone-boundary point k = (0.5, 0, −0.5)", "distance_to_the_next_conduction_band_eV": 0.12, "hole_mass_mₑ": 4.5, "hole_masses_by_direction_mₑ": {"at 2° from [10−1]": 2.7, "at 20° from [1−11]": 4.3, "at 20° from the normal to the ac plane": 16}, "hole_density_of_states_mass_mₑ": 4.3, "effective_density_of_valence_states_at_300_K_per_cm3": 2.2e+20, "valence_top_at": "zone-boundary point k = (0, 0.5, −0.5)", "distance_to_the_next_valence_band_eV": 0.46}, "ground_state": {"method": "r²SCAN+rVV10", "program": "dft", "energy_above_hull_meV_per_atom": 250, "magnetic_order": "none"}, "notes_on_the_results": {"notes": ["The remaining notes are on the crystal's structure and ground state.", "Its volume ends 7% smaller than in the measured structure from which it began. The calculation leaves out thermal and zero-point expansion."], "on_the_method": {"known_error": "We have no test on bands as narrow as its electrons' and holes', whose masses depend strongly on the functional, and whose real carriers often hop as small polarons."}}, "run_times": {"this_property": ["r²SCAN+rVV10 single point with band energies, 4 runs (42 atoms, 24 k-points): from 15 s (bands at 71 k-points) to 58 s (bands at 320 k-points) on 16 vCPUs, summing to 2.7 min.", "BoltzTraP2, band interpolation and Boltzmann transport (42 atoms, 4 bands, 327 irreducible k-points): 3 s on 4 vCPUs (Intel Xeon).", "Together these used 43 vCPU-minutes."]}}